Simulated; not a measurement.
{"formula": "Y2MoO3(SeO3)3", "space_group": "P-1", "property": "electronic permittivity and Born charges", "method": {"name": "HSE06 perturbation theory, with the ions held, on the structure from r²SCAN", "program": "dft", "known_error": "In our tests of HSE06 on 19 crystals without moments, the electronic permittivity was typically 2% from the measured one, and at worst 35% too low."}, "notes": ["The indices and the reflectance, at normal incidence, hold well below the gap and above the vibrations, and the polarisability is by Clausius and Mossotti's relation. A single permittivity is a mean over directions, and the single index and the reflectance follow from the mean electronic permittivity. The principal indices are listed lowest first, and the birefringence is their spread.", "Tensors have x along a and y in the plane of a and b, and a Born tensor is that of the atom at its site's listed position, with a row for each direction of the field. An element's sites are numbered in the structure's order.", "The structure's stability wasn't tested in HSE06.", "The remaining notes are on the crystal's structure and ground state.", "In a wide-gap oxide of Ti, V, Nb, Ta, Mo or W, the gap in r²SCAN is typically 0 to 15% below the measured edge of absorption, by our tests."], "structure": {"cell": {"a": 6.513, "b": 7.086, "c": 10.783, "alpha": 84.84, "beta": 73.19, "gamma": 86.46}, "sites": [["Y", "2i", 0.2027, 0.1825, 0.1686], ["Y", "2i", 0.2676, 0.3608, 0.4909], ["Mo", "2i", 0.2782, 0.1077, 0.7946], ["Se", "2i", 0.2026, 0.6604, 0.2167], ["Se", "2i", 0.2123, 0.8599, 0.5064], ["Se", "2i", 0.3424, 0.6368, 0.8578], ["O", "2i", 0.0402, 0.1916, 0.393], ["O", "2i", 0.0593, 0.8723, 0.1959], ["O", "2i", 0.0816, 0.6001, 0.3816], ["O", "2i", 0.1, 0.4996, 0.149], ["O", "2i", 0.1775, 0.8287, 0.8208], ["O", "2i", 0.2133, 0.1665, 0.9549], ["O", "2i", 0.2817, 0.0381, 0.5831], ["O", "2i", 0.3062, 0.3255, 0.7011], ["O", "2i", 0.3585, 0.662, 0.5403], ["O", "2i", 0.4269, 0.3453, 0.2706], ["O", "2i", 0.4499, 0.7282, 0.9617], ["O", "2i", 0.4533, 0.9752, 0.2323]], "relaxed_in": "r²SCAN", "starting_structure": "a measured one from the Crystallography Open Database"}, "values": {"electronic_permittivity": 3.81, "refractive_index": 1.95, "principal_refractive_indices": [1.881, 1.94, 2.033], "birefringence": 0.151, "reflectance_below_the_gap": 0.104, "electronic_polarisability_Å3_per_formula_unit": 27.4, "electronic_permittivity_tensor": [[3.76, -0.28, 0.03], [-0.28, 3.92, 0.04], [0.03, 0.04, 3.75]], "born_charges_e": [{"site": "Y1", "mean": 4.36, "tensor": [[4.57, 0.01, -0.24], [-0.04, 4.27, -0.15], [0.1, 0.2, 4.23]]}, {"site": "Y2", "mean": 4.25, "tensor": [[4.06, -0.04, 0.02], [-0.28, 4.17, -0.45], [-0.07, -0.18, 4.53]]}, {"site": "Mo", "mean": 5.25, "tensor": [[5.16, -1.4, 0.26], [-1.11, 5.1, 0.19], [-0.13, -0.41, 5.48]]}, {"site": "Se1", "mean": 3.3, "tensor": [[2.23, -0.81, 0.24], [-0.43, 3.88, 0.09], [0.02, 0, 3.79]]}, {"site": "Se2", "mean": 3.14, "tensor": [[3.48, 0.08, -0.18], [0.03, 3.69, 0.42], [-0.03, 0.7, 2.24]]}, {"site": "Se3", "mean": 2.98, "tensor": [[3.13, -0.65, -0.03], [-0.94, 2.85, 0.17], [0.22, 0.18, 2.95]]}, {"site": "O1", "mean": -1.97, "tensor": [[-2.48, -0.33, 1.06], [-0.13, -1.31, -0.02], [0.39, 0.04, -2.13]]}, {"site": "O2", "mean": -2.17, "tensor": [[-2.79, 0.74, 0.01], [1.3, -2.75, 0.12], [-0.08, 0.37, -0.97]]}, {"site": "O3", "mean": -2.14, "tensor": [[-1.57, 0.17, -0.13], [0.27, -1.6, 0.15], [0.53, 0.19, -3.24]]}, {"site": "O4", "mean": -1.76, "tensor": [[-1.21, -0.07, -0.01], [-0.53, -2.75, -0.36], [-0.41, -0.64, -1.31]]}, {"site": "O5", "mean": -2.09, "tensor": [[-2.13, 1.03, -0.28], [0.35, -3.17, 0.49], [-0.09, 0.57, -0.97]]}, {"site": "O6", "mean": -1.92, "tensor": [[-0.84, -0.07, -0.15], [-0.03, -0.89, -0.79], [-0.35, -0.8, -4.04]]}, {"site": "O7", "mean": -1.91, "tensor": [[-1.37, -0.61, -0.69], [-0.64, -2.42, -0.9], [-0.45, -0.5, -1.94]]}, {"site": "O8", "mean": -1.84, "tensor": [[-0.98, 0.27, -0.61], [0.12, -2.34, 1.15], [-0.38, 1.11, -2.19]]}, {"site": "O9", "mean": -1.97, "tensor": [[-2.18, 0.76, -0.25], [0.61, -2.73, 0.24], [0.13, -0.26, -1.01]]}, {"site": "O10", "mean": -2.0, "tensor": [[-1.99, 0.22, 0.73], [0.46, -1.45, -0.51], [0.78, -0.06, -2.54]]}, {"site": "O11", "mean": -1.56, "tensor": [[-1.7, -0.38, -0.01], [-0.15, -1.01, 0.21], [-0.56, -0.44, -1.97]]}, {"site": "O12", "mean": -1.95, "tensor": [[-3.38, 1.08, 0.26], [1.14, -1.54, -0.05], [0.37, -0.06, -0.92]]}]}, "ground_state": {"method": "r²SCAN", "program": "dft", "energy_above_hull_meV_per_atom": 0, "magnetic_order": "none"}, "run_times": {"this_property": ["HSE06 single point (36 atoms, 6 k-points): 28 s on 16 vCPUs (AMD EPYC).", "HSE06 DFPT permittivity and Born charges with their ground state (36 atoms, 6 k-points, further k-points of its own for the field's response): 3.1 min on 16 vCPUs (AMD EPYC).", "Together these used 57 vCPU-minutes."]}}